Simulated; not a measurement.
{"formula": "RuZnSb6", "space_group": "C2/m", "property": "plasma frequency and Fermi velocity", "method": {"name": "r²SCAN+rVV10", "program": "The DFT code and BoltzTraP2 26.3.1", "known_error": "In our tests on 28 metals, its plasma frequencies missed the measured ones by 13% in the median and were mostly too high, most of all in the magnets Fe and FeSn, at 1.7 and 2.6 times the measured."}, "notes": ["BoltzTraP2 interpolated the bands from 1062 irreducible k-points. The sums over the Fermi surface are at 300 K, without spin–orbit coupling. The plasma frequency is Drude's, unscreened. All electrons are taken to have one mean free path λ, which isn't calculated. Correlations that make electrons heavier are left out."], "structure": {"cell": {"a": 13.354, "b": 9.365, "c": 9.475, "beta": 134.7}, "sites": [["Ru", "4e", 0.25, 0.25, 0], ["Zn", "4f", 0.25, 0.25, 0.5], ["Sb", "4i", 0.1423, 0, 0.2923], ["Sb", "4i", 0.169, 0, 0.0166], ["Sb", "8j", 0.0096, 0.3463, 0.8555], ["Sb", "8j", 0.1509, 0.156, 0.6613]], "relaxed_in": "r²SCAN+rVV10", "starting_structure": "a calculated one from the Alexandria database"}, "values": {"plasma_frequency_eV": 2.37, "rms_fermi_velocity_1e5_m_per_s": 3.43, "resistivity_times_mean_free_path_1e-16_ohm_m2": 33.4, "lowest_plasma_frequency_eV": 1.91, "highest_plasma_frequency_eV": 2.96, "resistivity_times_mean_free_path_along_best_axis_1e-16_ohm_m2": 23.4, "resistivity_times_mean_free_path_along_worst_axis_1e-16_ohm_m2": 48.0}, "ground_state": {"method": "r²SCAN+rVV10", "program": "dft", "energy_above_hull_meV_per_atom": 95, "magnetic_order": "none"}, "notes_on_the_results": {"notes": ["The plasma frequency is 2.96 eV along b, 2.11 at 6° from the normal to the bc plane and 1.91 at 6° from c, with a root mean square of 2.37. On their own k-mesh, these sums have 0.48 states per eV and atom at the Fermi level.", "The resistivity times λ is 23.4 × 10⁻¹⁶ Ω m² along b, 38.3 at 7° from the normal to the bc plane and 48.0 at 7° from c, with a harmonic mean of 33.4."]}, "run_times": {"this_property": ["r²SCAN+rVV10 single point with band energies, 7 runs (16 atoms, 105 k-points): from 25 s (bands at 57 k-points) to 4.2 min (bands at 1,062 k-points) on 16 vCPUs (Intel Xeon), summing to 13 min.", "BoltzTraP2, band interpolation and Boltzmann transport, 4 runs (16 atoms, 4 bands): from 2 s (57 irreducible k-points) to 4 s (1,062 irreducible k-points) on 4 vCPUs (AMD EPYC), summing to 10 s.", "Together these used 3.4 vCPU-hours."]}}